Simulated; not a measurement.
{"material": "amorphous Ge₃₆Sn₅Te₅₉", "nominal_atomic_percent": {"Ge": 36.0, "Sn": 5.0, "Te": 59.0}, "how_its_cells_were_made": "A learned potential (a NEP) cooled 6 melts of about 100 atoms (starting temperature 1200 K) at 0.7 to 2.1 K/ps, under 0.3 GPa, and another, PET-MAD, annealed them. VASP, in r²SCAN+rVV10 without spin, then relaxed each glass's atoms and volume at 0 K. The melts were cooled under a load, which was chosen to bring six trial glasses near their measured densities. So fast a quench leaves more disorder than a real glass has, and the composition may really crystallise or unmix.", "remarks": ["Some of these results are doubtful; see the notes after them."], "cells": 5, "density": {"method": "The volume that VASP's r²SCAN+rVV10 gave after the learned potential's quench.", "known_error": "It was about 4% under the measured density in 32 chalcogenide glasses and films.", "g_per_cm3": 5.54}, "thermal_conductivity": {"method": "Calculated by the harmonic theory of Allen and Feldman, in r²SCAN+rVV10 without spin, by our plane-wave PAW DFT code. That relaxed each cell's atoms again at its volume, to 0.003 eV/Å, and found its force constants by perturbation theory, at 300 eV and Γ. They were interpolated to 4×4×4 wavevectors, with the long-ranged forces of the Born charges. Those forces are left out in cells 1, 2, 4 and 5, where the filled and empty levels at that k-point, which may be a defect's, lie within 0.5 eV, and the levels there are smeared by 0.05 eV. A mode's diffusivity sums its couplings to the others by the heat flux, and we gave that sum's delta function a Gaussian's standard deviation of 0.29 to 0.3 meV, which is four spacings of the lower half of the modes. The modes have Bose–Einstein statistics, and the structure is frozen at every temperature. Anharmonicity, the long free paths of sound waves, any electrons' heat and a film's interfaces are left out.", "known_error": "It usually reads low, and it failed its check on changes. For about 35 chalcogenide glasses and films at room temperature, it gave a median of about 0.75 of the measured value, and 0.6 to 1.15 for eight in ten. Most bulk selenides read about 0.7, as did Ge₂Sb₂Te₅, the best-measured film, while one laboratory's films and two Te-rich glasses mostly read high. It followed the changes among bulk Ge–Ga–Se glasses, but among like tellurides it did worse than assuming none. Other temperatures are unchecked, and many such glasses soften or crystallise below 600 K.", "numerical_tests": "In tests on about ten chalcogenide cells, another k-point moved the value at 300 K by up to 4%, and the recommended 500 eV by about 1% at most. Leaving out the Born charges' forces lowered it by 2 to 6%. VASP's force constants, with our own sum, gave 7% more in one cell. Twice the atoms moved GeSe₂'s by −1 ± 3%.", "cautions": ["Some of these results are doubtful; see the notes after them."], "at_300_k_w_per_m_k": 0.158, "its_standard_error_over_the_cells": 0.007, "by_cell_at_300_k_w_per_m_k": {"1": 0.169, "2": 0.147, "3": 0.17, "4": 0.136, "5": 0.171}, "thermal_diffusivity_at_300_k_mm2_per_s": 0.127, "by_temperature_w_per_m_k": {"100 K": 0.149, "150 K": 0.155, "200 K": 0.157, "250 K": 0.158, "300 K": 0.158, "400 K": 0.159, "500 K": 0.159, "600 K": 0.16}, "notes_on_the_results": {"cautions": ["In cells 3 and 5, some interpolated modes away from Γ are imaginary, and are left out.", "In cells 3 and 5, halving or doubling the Gaussian changes the value at 300 K by 14 to 26%.", "In cells 3 and 5, halving or doubling the Gaussian changes the value at 100 K by 15 to 28%."]}}, "minimum_thermal_conductivity": {"method": "Cahill and Pohl's formula, for comparison, with the speeds of sound from Voigt's averages of VASP's r²SCAN+rVV10 elastic constants. For those a learned potential proposed how the ions follow a strain.", "known_error": "It reads high. For about 35 chalcogenides, the value at 300 K was a median 1.3 times the measured one, and 1.1 to 2.1 for eight in ten. Such cells' Young's moduli average about 14% under the measured ones, so the speeds are probably a little low.", "longitudinal_and_transverse_speeds_km_per_s": [2.42, 1.32], "at_300_k_w_per_m_k": 0.27, "at_high_temperature_w_per_m_k": 0.28}, "thermodynamics": {"method": "Our harmonic sums over the same r²SCAN+rVV10 modes of our DFT code, at constant volume.", "known_error": "They weren't checked against measurements. They leave out anharmonicity, expansion, the glass transition and the configurational entropy.", "heat_capacity_j_per_g_k": {"100 K": 0.186, "150 K": 0.208, "200 K": 0.218, "250 K": 0.223, "300 K": 0.226, "400 K": 0.228, "500 K": 0.23, "600 K": 0.231}, "vibrational_entropy_at_300_k_j_per_k_and_mole_of_atoms": 47.0, "zero_point_energy_mev_per_atom": 19.9}, "vibrations": {"method": "Our sums over the same harmonic r²SCAN+rVV10 modes and Allen–Feldman diffusivities of our DFT code, with the cells pooled. A participation ratio is 1 where all atoms share a mode's energy equally.", "known_error": "They weren't checked against measurements. In four cells of various glasses, VASP's wavenumbers agreed within about 5 cm⁻¹ (root mean square). So small a cell describes the lowest band poorly, and overstates a localised mode's participation ratio.", "columns": ["per cent of the modes", "their mean diffusivity in mm²/s", "per cent of the conductivity at 300 K", "their mean participation ratio at Γ", "per cent of the infrared intensity at Γ, by the Born charges of cell 3"], "by_wavenumber_per_cm": {"0 to 20": [2.7, 0.636, 13.9, 0.35, 1.8], "20 to 40": [10.7, 0.288, 25.0, 0.46, 4.3], "40 to 60": [15.1, 0.209, 25.5, 0.48, 6.7], "60 to 80": [15.6, 0.145, 18.2, 0.48, 10.7], "80 to 100": [10.3, 0.092, 7.6, 0.34, 10.4], "100 to 120": [6.8, 0.052, 2.8, 0.21, 13.5], "120 to 140": [7.9, 0.042, 2.6, 0.21, 14.4], "140 to 160": [7.6, 0.029, 1.7, 0.17, 10.8], "160 to 180": [7.1, 0.023, 1.2, 0.12, 9.0], "180 to 200": [4.8, 0.013, 0.5, 0.08, 6.4], "200 to 220": [5.7, 0.013, 0.6, 0.08, 7.0], "220 to 240": [4.5, 0.011, 0.4, 0.06, 4.9], "240 to 260": [0.7, 0.004, 0.0, 0.03, 0.1], "260 to 280": [0.4, 0.001, 0.0, 0.03, 0.0], "280 to 300": [0.1, 0.0, 0.0, 0.02, 0.0]}}, "notes_on_the_results": {"remarks": ["1 of the 6 melts showed Bragg peaks at first, and ended amorphous only when cooled again, faster.", "1 of the 6 melts ended with crystallites or stacked layers, and is left out."]}, "run_times": ["r²SCAN+rVV10 relaxation, perturbation theory and Allen–Feldman sums in our DFT code, 4 runs (100 atoms): 1,041 to 2,585 s each on 16 vCPUs (AMD EPYC).", "r²SCAN+rVV10 relaxation, perturbation theory with a field and Allen–Feldman sums in our DFT code (100 atoms): 1,114 s on 16 vCPUs (AMD EPYC)."]}